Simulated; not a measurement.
{"material": "A free film of monoclinic (P2₁/c) HfO2 with (-111) faces, 5 layers of cations thick, at its crystal's own lattice, with 1 × (HCl taken up) on each face of the cell", "series": ["A free film of monoclinic (P2₁/c) HfO2 with (-111) faces, 5 layers of cations thick, at its crystal's own lattice, with both faces ended alike. What changes is the ending.", "A free film of a compound in the phase monoclinic (P2₁/c) with (-111) faces, 5 layers of cations thick, at its crystal's own lattice, with 1 × (HCl taken up) on each face of the cell. What changes is the compound.", "A free film of monoclinic (P2₁/c) HfO2 with (-111) faces, 5 layers of cations thick, at its crystal's own lattice, with n × (HCl taken up) on each face of the cell. What changes is the number n.", "A free film of HfO2 with faces that come from the fluorite cube's {111}, 5 layers of cations thick, at its crystal's own lattice, with 1 × (HCl taken up) on each face of the cell. What changes is the phase and its face."], "method": "Plane-wave PAW DFT in VASP 6.6.1, with static nuclei and a 600 eV cutoff, on a neutral periodic film of Hf20O40Cl2H2 with 14 Å of vacuum and a dipole correction. It was cut from the crystal's r²SCAN+rVV10 structure (indexed on a cell of 5.087, 5.183 and 5.249 Å at 90.0°, 99.3° and 90.0°), with a face of 6.693 × 7.262 Å at 63.7°. Energies are on a 1×2 k-mesh that is shifted off Γ. Levels are on a 2×2 one with Γ, which can miss a band's edge, and so are HSE06's energies, as differences from r²SCAN+rVV10's. One-shot HSE06 is HSE06's energy and levels on r²SCAN+rVV10's orbitals, without self-consistency. There is no vibrational energy, substrate or electrode. The learned potential PET-MAD, with an electrostatic term of ours, relaxed 423 arrangements of a face on 1 cut of the crystal, with the inside held, and then 48 whole films. With its steps, r²SCAN+rVV10 relaxed 4 structures, and this is the lowest that keeps the phase. The others ended +0.14, +0.22 and +0.26 eV from it. No larger cell was searched, and no other phase unless the film fell into it. Every atom was free, with no symmetry. The other functionals' values are single points on that structure and on its crystal's. By our own marks, a film keeps its phase if at most a twentieth of its middle layers' bonds break, as few are new, and as vectors they lie within 0.42 Å of the crystal's on average. A bond that moves by over 1.2 Å counts as broken.", "known_errors": ["We have no measured energy for this sort of ending.", "The crystals' ionisation energies in HSE06, one-shot or self-consistent, against 9 from photoemission on oxides and GaN: 7% off on average (our mark is 10%), and 3 are too large in size; the changes between them are 71% off (mark 50%), and 24 of 27 go the right way. This missed our marks.", "A search with twice the effort, from another seed, found a lower form, by over 0.02 J/m², in 3 of 34 films with an ending or moved ions that keep their phase. The largest gain was 0.09 J/m², or 8% of their mean surface energy.", "The records give the forms so found, but a film with no such start may have missed as much.", "With hydrogen on the faces, the levels depend on which of several nearly tied arrangements is lowest. In 33 of our first 94 watered films with several forms, those within 0.1 eV of each other differed by over 0.5 eV in the vacuum's step, and by up to 1.9 eV, or 30% of an ionisation energy.", "In PBEsol, Quantum ESPRESSO's energies for each area differ from VASP's by 1.1% on average, in 82 of our bare films.", "On average over the 348 of our bare HfO2 films that had both, one-shot HSE06 differs from self-consistent HSE06 by 0.3% in the energy for each area, +0.05 eV (+0.6%) in the ionisation energy and +0.13 eV (+2.5%) in the gap.", "Another code, our DFT code, with its own PAW files, puts the polar, antipolar and tetragonal crystals' r²SCAN+rVV10 energies over the monoclinic's within 2.1 meV per cation of VASP's, and within 3.5%."], "thickness_at_the_crystal's_density_nm": 1.57, "r²SCAN+rVV10_phase": "Of the 50 bonds that its middle has as cut, it has broken 0, and it has made 0 new. As vectors they lie 0.01 Å from the crystal's. The coordination there is 6.8. So it keeps its phase.", "energies": {"about": "The film's energy over that of its crystal and the gases, for the area of its two faces, so it's their mean. The cell takes up 2 HCl, as free molecules at 0 K.", "surface_energy_J_per_m2": {"r²SCAN+rVV10": 0.682, "r²SCAN": 0.525, "PBEsol": 0.479, "LDA": 0.561, "one-shot HSE06": 0.46, "spread_as_percent_of_the_main_value": 33}, "the_compound's_usual_phase": "monoclinic (P2₁/c)", "the_film's_energy_over_that_phase's_crystal_and_the_gases_meV_per_cation": {"r²SCAN+rVV10": 185.5, "r²SCAN": 142.8, "PBEsol": 130.3, "LDA": 152.4, "one-shot HSE06": 125.0}, "coverage": "2.30 × (HCl taken up) per nm²", "energy_of_the_change_from_the_bare_film_eV": {"for": "each (HCl taken up)", "r²SCAN+rVV10": -2.236, "r²SCAN": -2.005, "PBEsol": -1.901, "LDA": -2.273, "one-shot HSE06": -1.823, "methods_agree_on_the_sign": "yes"}}, "r²SCAN+rVV10_stress": {"about": "The film's stress beyond its crystal's, as the mean of its two faces. It's positive where a face would shrink, and x is along the cell's first axis.", "surface_stress_N_per_m": {"xx": 2.73, "yy": 2.38, "xy": -0.55}}, "levels_eV": {"the_top's_vacuum_over_the_bottom's": {"r²SCAN+rVV10": 0.0, "r²SCAN": 0.0, "PBEsol": 0.0, "LDA": 0.0}, "about_the_edges": "Against the vacuum beside each face. The film's own edges are its last filled and first empty levels, wherever in the film they lie. The crystal's edges are those of the bulk, placed by the mean potential at the middle layers' cations, so they leave out surface states and confinement.", "the_film's_own_edges": {"r²SCAN+rVV10": {"top": {"ionisation_energy": 7.25, "electron_affinity": 2.75}, "bottom": {"ionisation_energy": 7.25, "electron_affinity": 2.75}, "gap": 4.5}, "one-shot HSE06": {"top": {"ionisation_energy": 7.95, "electron_affinity": 2.29}, "bottom": {"ionisation_energy": 7.95, "electron_affinity": 2.28}, "gap": 5.66}}, "the_crystal's_edges": {"r²SCAN+rVV10": {"top": {"ionisation_energy": 7.39, "electron_affinity": 2.84}, "bottom": {"ionisation_energy": 7.39, "electron_affinity": 2.83}, "gap": 4.56}, "one-shot HSE06": {"top": {"ionisation_energy": 8.13, "electron_affinity": 2.38}, "bottom": {"ionisation_energy": 8.13, "electron_affinity": 2.37}, "gap": 5.75}}, "change_in_the_crystal's_ionisation_energy_from_the_bare_film_as_the_faces'_mean": {"r²SCAN+rVV10": 0.11, "one-shot HSE06": 0.11, "methods_agree_on_the_sign": "yes"}}, "r²SCAN+rVV10_structure": {"about": "Coordinations are Hoppe's effective ones, with their weighted bond lengths. An anion's charge is Bader's, with its hydrogens'. A face's anions are those down to 1.2 Å under its outer layer of cations.", "space_group_within_0.05_A": "P-1", "its_cut_leaves_two_like_faces": true, "the_crystal": {"coordination": 6.8, "bond_A": 2.125, "bader_charge_e": 2.65, "anions": ["4 O on 3 cations at 2.08 Å, -1.30 e", "4 O on 4 cations at 2.19 Å, -1.35 e"]}, "layers_of_cations_from_the_top": {"coordination": [6.3, 6.8, 6.8, 6.8, 6.3], "bond_A": [2.139, 2.126, 2.125, 2.126, 2.139], "bader_charge_e": [2.64, 2.66, 2.65, 2.66, 2.64]}, "spacings_between_them_A": [3.118, 3.136, 3.136, 3.118], "their_changes_from_the_crystal's_percent": [-0.5, 0.0, 0.0, -0.5], "each_face's_anions_and_any_foreign_ones_inside": {"top": ["1 Cl on 1 cation at 2.57 Å, -0.73 e", "5 O on 3 cations at 2.11 Å, -1.31 e", "2 O on 4 cations at 2.17 Å, -1.34 e", "1 OH on 2 cations at 2.15 Å, -0.67 e"], "bottom": ["1 Cl on 1 cation at 2.57 Å, -0.73 e", "5 O on 3 cations at 2.11 Å, -1.31 e", "2 O on 4 cations at 2.17 Å, -1.34 e", "1 OH on 2 cations at 2.15 Å, -0.67 e"]}, "cell_A": [[6.693, 0.0, 0.0], [3.221, 6.509, 0.0], [0.0, 0.0, 30.9]], "fractional_positions": {"Cl": "0.3430 0.9446 0.7729; 0.3846 0.9325 0.2271", "H": "0.8763 0.1327 0.7698; 0.8514 0.7448 0.2301", "O": "0.7922 0.2151 0.7457; 0.1584 0.3552 0.7259; 0.7208 0.8716 0.7190; 0.3982 0.5296 0.7156; 0.1194 0.8941 0.6929; 0.7982 0.5358 0.6809; 0.3595 0.0671 0.6733; 0.6991 0.2067 0.6637; 0.1013 0.5867 0.6406; 0.4568 0.7129 0.6299; 0.0126 0.2371 0.6231; 0.6982 0.8854 0.6094; 0.4193 0.2600 0.5930; 0.1028 0.9072 0.5805; 0.6615 0.4325 0.5734; 0.0171 0.5586 0.5613; 0.4070 0.9503 0.5401; 0.7610 0.0790 0.5283; 0.3198 0.6047 0.5208; 0.0027 0.2520 0.5080; 0.7250 0.6256 0.4920; 0.4079 0.2729 0.4792; 0.9667 0.7986 0.4717; 0.3207 0.9272 0.4599; 0.7106 0.3190 0.4387; 0.0662 0.4450 0.4266; 0.6249 0.9703 0.4194; 0.3083 0.6175 0.4070; 0.0294 0.9921 0.3905; 0.7151 0.6404 0.3769; 0.2709 0.1646 0.3700; 0.6264 0.2909 0.3593; 0.0286 0.6708 0.3362; 0.3682 0.8105 0.3267; 0.9295 0.3418 0.3191; 0.6083 0.9834 0.3070; 0.3295 0.3479 0.2844; 0.0070 0.0060 0.2810; 0.5693 0.5223 0.2741; 0.9355 0.6625 0.2542", "Hf": "0.5128 0.2019 0.7139; 0.0407 0.6539 0.7028; 0.4789 0.7603 0.7002; 0.0040 0.2063 0.6927; 0.8152 0.5727 0.6125; 0.3411 0.0215 0.6043; 0.7736 0.1242 0.5995; 0.3019 0.5721 0.5896; 0.1218 0.9403 0.5111; 0.6482 0.3864 0.5027; 0.0795 0.4912 0.4972; 0.6059 0.9373 0.4888; 0.4258 0.3054 0.4103; 0.9541 0.7533 0.4005; 0.3866 0.8560 0.3957; 0.9125 0.3048 0.3875; 0.7237 0.6713 0.3073; 0.2489 0.1173 0.2998; 0.6871 0.2236 0.2972; 0.2150 0.6757 0.2861"}}, "run_times": ["a crystal's r²SCAN+rVV10 relaxation in VASP, with steps from PET-MAD (12 atoms): 473 s on 16 vCPUs (AMD EPYC).", "a search of the faces with the learned potential PET-MAD, 5 runs (60 to 64 atoms): 224 to 377 s each on 16 vCPUs (AMD EPYC, Intel Xeon).", "a film's r²SCAN+rVV10 relaxation in VASP, with steps from PET-MAD, 5 runs (60 to 64 atoms): 750 to 891 s each on 16 vCPUs (AMD EPYC, Intel Xeon).", "relaxations with the learned potential PET-MAD, 2 runs (60 to 64 atoms): 29 to 51 s each on 8 vCPUs (Intel Xeon).", "a film's single points in VASP, in r²SCAN+rVV10, r²SCAN, PBEsol and the LDA, with Bader's charges by critic2, 2 runs (60 to 64 atoms): 738 to 1,034 s each on 16 vCPUs (AMD EPYC).", "a film's one-shot HSE06 single point in VASP, after one in r²SCAN+rVV10, 2 runs (60 to 64 atoms): 966 to 1,538 s each on 16 vCPUs (AMD EPYC).", "a crystal's single points in VASP, in r²SCAN+rVV10, r²SCAN, PBEsol and the LDA, with Bader's charges by critic2 (12 atoms): 213 s on 8 vCPUs (AMD EPYC).", "a crystal's one-shot HSE06 single point in VASP, after one in r²SCAN+rVV10, 2 runs (12 atoms): 135 to 283 s each on 8 vCPUs (AMD EPYC).", "a crystal's single points in VASP, in r²SCAN+rVV10, r²SCAN, PBEsol and the LDA, with Bader's charges by critic2 (12 atoms): 176 s on 16 vCPUs (AMD EPYC).", "a molecule's r²SCAN+rVV10 relaxation in VASP, and its single points in the other functionals (2 atoms): 239 s on 16 vCPUs (AMD EPYC)."]}